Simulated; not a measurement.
{"series": "the step the O vacancy + H₂ → 2 H on its cations, at the O vacancy of amorphous SiO₂ in a stack of amorphous HfO₂ on amorphous SiO₂ (model 2), by its depth at interface 1, amorphous HfO₂ under amorphous SiO₂", "what_changes": "its depth, and with it the local bonds and strain, which differ from site to site", "about": "These values are gathered from the members' own records, and the series may have further members that aren't given here. A pair of members is compared in the methods that have both. The methods disagree on it if two put it in opposite orders, each by more than any stated margin, and it's otherwise too close to tell if one is within that margin. Signs are counted likewise. A percentage is null where the mean size is within the margin. Agreement between methods doesn't show that they're right.", "quantities": [{"quantity": "the barrier from the start, in eV", "methods_and_checks": ["Plane-wave PAW DFT, with waves that fade out about a cutoff of 510 eV and end at 561, the one k-point (¼, ¼, ¼) and 0.01 eV of Gaussian smearing. A learned potential proposed each route, and r²SCAN and HSE06 each relaxed its ends and its elastic band, unless a member's note says otherwise. The other hybrids are single points on HSE06's path, and the other functionals on r²SCAN's. Each member has its own lowest route, so the partner atoms can differ, as well as what the series changes. A route has a start and an end. Each is this route's own local minimum, with the reactants or the products side by side, and their lowest form can lie well under it. A site alone was relaxed once from the clean stack's structure, with no search for lower forms. Against 10 measured activation energies of H₂'s reaction with dangling bonds and of the H's loss, with zero-point terms, HSE06 was 0.35 eV off on average (16% of their size). That missed our marks, but beat predicting no change between like cases. The others' mean misses were: HISS 0.36 eV (17%), r²SCAN 0.39 eV (18%). At the Si and Ge of a channel, its barriers counted from H₂ in the gas were on average 0.33 eV too low (21%), and its energies to free an H atom 0.48 eV too high (18%). Some of the measured barriers count from H₂ dissolved in the oxide, which could move that first error by 0.1 eV (6%) either way. Those are all in Si, SiGe, SiC or SiO₂, and no other material's, passivant's or step's energy was checked."], "members": [{"member": "at a depth of -0.3 Å (O211, which was bonded to two Hf and one Si)", "note": "In HSE06 and r²SCAN the start's H₂ is stretched, so it is bound to the site and not free. In HSE06 and r²SCAN an atom over 5 Å away moves by over 0.4 Å between the ends, so the energies may include a change in the stack itself. In HSE06 the start lies under 0.03 eV below the top, and so is hardly a minimum. In r²SCAN the start reacted as it relaxed, so it was relaxed again with Si146–H226, Hf7–H226 and Hf30–H227 held apart, at about a learned potential's distance. It is no minimum, and energies that count from it depend on that distance. In r²SCAN the program warned that the band's barrier is doubtful. In r²SCAN no point of the path is higher than its start, which stands for the top.", "HSE06": 0.03, "HISS": 0.05, "r²SCAN": 0.0, "r²SCAN+rVV10": 0.0, "RPBE": 0.0}, {"member": "at a depth of 0.6 Å (O79, which was bonded to two Si and one Hf)", "note": "In HSE06 and r²SCAN the step between the relaxed ends differs from its name, as Si134–Si155 also breaks.", "HSE06": 2.2, "HISS": 2.33, "r²SCAN": 2.21, "r²SCAN+rVV10": 2.2, "RPBE": 2.06}], "agreement": {"margin": 0.05, "all methods": {"on_each_member's_sign": {"agree": 1, "disagree": 0, "too_close_to_tell": 1}, "on_each_pair's_order": {"agree": 1, "disagree": 0}}, "HISS against HSE06": {"on_each_member's_sign": {"agree": 1, "disagree": 0, "too_close_to_tell": 1}, "on_each_pair's_order": {"agree": 1, "disagree": 0}, "mean_difference": 0.075, "mean_absolute_difference_as_percent_of_the_mean_size": 6.7, "mean_absolute_difference_in_changes_between_members_as_percent_of_their_mean_size": 5.1}, "r²SCAN against HSE06": {"on_each_member's_sign": {"agree": 1, "disagree": 0, "too_close_to_tell": 1}, "on_each_pair's_order": {"agree": 1, "disagree": 0}, "mean_difference": -0.01, "mean_absolute_difference_as_percent_of_the_mean_size": 1.8, "mean_absolute_difference_in_changes_between_members_as_percent_of_their_mean_size": 1.8}, "r²SCAN+rVV10 against HSE06": {"on_each_member's_sign": {"agree": 1, "disagree": 0, "too_close_to_tell": 1}, "on_each_pair's_order": {"agree": 1, "disagree": 0}, "mean_difference": -0.015, "mean_absolute_difference_as_percent_of_the_mean_size": 1.3, "mean_absolute_difference_in_changes_between_members_as_percent_of_their_mean_size": 1.4}, "RPBE against HSE06": {"on_each_member's_sign": {"agree": 1, "disagree": 0, "too_close_to_tell": 1}, "on_each_pair's_order": {"agree": 1, "disagree": 0}, "mean_difference": -0.085, "mean_absolute_difference_as_percent_of_the_mean_size": 7.6, "mean_absolute_difference_in_changes_between_members_as_percent_of_their_mean_size": 5.1}}}, {"quantity": "the reverse barrier, in eV", "methods_and_checks": ["Plane-wave PAW DFT, with waves that fade out about a cutoff of 510 eV and end at 561, the one k-point (¼, ¼, ¼) and 0.01 eV of Gaussian smearing. A learned potential proposed each route, and r²SCAN and HSE06 each relaxed its ends and its elastic band, unless a member's note says otherwise. The other hybrids are single points on HSE06's path, and the other functionals on r²SCAN's. Each member has its own lowest route, so the partner atoms can differ, as well as what the series changes. A route has a start and an end. Each is this route's own local minimum, with the reactants or the products side by side, and their lowest form can lie well under it. A site alone was relaxed once from the clean stack's structure, with no search for lower forms. Against 10 measured activation energies of H₂'s reaction with dangling bonds and of the H's loss, with zero-point terms, HSE06 was 0.35 eV off on average (16% of their size). That missed our marks, but beat predicting no change between like cases. The others' mean misses were: HISS 0.36 eV (17%), r²SCAN 0.39 eV (18%). At the Si and Ge of a channel, its barriers counted from H₂ in the gas were on average 0.33 eV too low (21%), and its energies to free an H atom 0.48 eV too high (18%). Some of the measured barriers count from H₂ dissolved in the oxide, which could move that first error by 0.1 eV (6%) either way. Those are all in Si, SiGe, SiC or SiO₂, and no other material's, passivant's or step's energy was checked."], "members": [{"member": "at a depth of -0.3 Å (O211, which was bonded to two Hf and one Si)", "note": "In HSE06 and r²SCAN the start's H₂ is stretched, so it is bound to the site and not free. In HSE06 and r²SCAN an atom over 5 Å away moves by over 0.4 Å between the ends, so the energies may include a change in the stack itself. In HSE06 the start lies under 0.03 eV below the top, and so is hardly a minimum. In r²SCAN the start reacted as it relaxed, so it was relaxed again with Si146–H226, Hf7–H226 and Hf30–H227 held apart, at about a learned potential's distance. It is no minimum, and energies that count from it depend on that distance. In r²SCAN the program warned that the band's barrier is doubtful. In r²SCAN no point of the path is higher than its start, which stands for the top.", "HSE06": 1.33, "HISS": 1.56, "r²SCAN": 1.3, "r²SCAN+rVV10": 1.3, "RPBE": 1.0}, {"member": "at a depth of 0.6 Å (O79, which was bonded to two Si and one Hf)", "note": "In HSE06 and r²SCAN the step between the relaxed ends differs from its name, as Si134–Si155 also breaks.", "HSE06": 2.57, "HISS": 2.8, "r²SCAN+rVV10": 2.57, "RPBE": 2.3}]}, {"quantity": "the reaction energy, in eV", "methods_and_checks": ["Plane-wave PAW DFT, with waves that fade out about a cutoff of 510 eV and end at 561, the one k-point (¼, ¼, ¼) and 0.01 eV of Gaussian smearing. A learned potential proposed each route, and r²SCAN and HSE06 each relaxed its ends and its elastic band, unless a member's note says otherwise. The other hybrids are single points on HSE06's path, and the other functionals on r²SCAN's. Each member has its own lowest route, so the partner atoms can differ, as well as what the series changes. A route has a start and an end. Each is this route's own local minimum, with the reactants or the products side by side, and their lowest form can lie well under it. A site alone was relaxed once from the clean stack's structure, with no search for lower forms. Against 10 measured activation energies of H₂'s reaction with dangling bonds and of the H's loss, with zero-point terms, HSE06 was 0.35 eV off on average (16% of their size). That missed our marks, but beat predicting no change between like cases. The others' mean misses were: HISS 0.36 eV (17%), r²SCAN 0.39 eV (18%). At the Si and Ge of a channel, its barriers counted from H₂ in the gas were on average 0.33 eV too low (21%), and its energies to free an H atom 0.48 eV too high (18%). Some of the measured barriers count from H₂ dissolved in the oxide, which could move that first error by 0.1 eV (6%) either way. Those are all in Si, SiGe, SiC or SiO₂, and no other material's, passivant's or step's energy was checked."], "members": [{"member": "at a depth of -0.3 Å (O211, which was bonded to two Hf and one Si)", "note": "In HSE06 and r²SCAN the start's H₂ is stretched, so it is bound to the site and not free. In HSE06 and r²SCAN an atom over 5 Å away moves by over 0.4 Å between the ends, so the energies may include a change in the stack itself. In HSE06 the start lies under 0.03 eV below the top, and so is hardly a minimum. In r²SCAN the start reacted as it relaxed, so it was relaxed again with Si146–H226, Hf7–H226 and Hf30–H227 held apart, at about a learned potential's distance. It is no minimum, and energies that count from it depend on that distance. In r²SCAN the program warned that the band's barrier is doubtful. In r²SCAN no point of the path is higher than its start, which stands for the top.", "HSE06": -1.31, "HISS": -1.51, "r²SCAN": -1.3, "r²SCAN+rVV10": -1.3, "RPBE": -1.0}, {"member": "at a depth of 0.6 Å (O79, which was bonded to two Si and one Hf)", "note": "In HSE06 and r²SCAN the step between the relaxed ends differs from its name, as Si134–Si155 also breaks.", "HSE06": -0.37, "HISS": -0.47, "r²SCAN": -0.39, "r²SCAN+rVV10": -0.37, "RPBE": -0.24}], "agreement": {"margin": 0.05, "all methods": {"on_each_member's_sign": {"agree": 2, "disagree": 0}, "on_each_pair's_order": {"agree": 1, "disagree": 0}}, "HISS against HSE06": {"on_each_member's_sign": {"agree": 2, "disagree": 0}, "on_each_pair's_order": {"agree": 1, "disagree": 0}, "mean_difference": -0.15, "mean_absolute_difference_as_percent_of_the_mean_size": 17.9, "mean_absolute_difference_in_changes_between_members_as_percent_of_their_mean_size": 10.6}, "r²SCAN against HSE06": {"on_each_member's_sign": {"agree": 2, "disagree": 0}, "on_each_pair's_order": {"agree": 1, "disagree": 0}, "mean_difference": -0.005, "mean_absolute_difference_as_percent_of_the_mean_size": 1.8, "mean_absolute_difference_in_changes_between_members_as_percent_of_their_mean_size": 3.2}, "r²SCAN+rVV10 against HSE06": {"on_each_member's_sign": {"agree": 2, "disagree": 0}, "on_each_pair's_order": {"agree": 1, "disagree": 0}, "mean_difference": 0.005, "mean_absolute_difference_as_percent_of_the_mean_size": 0.6, "mean_absolute_difference_in_changes_between_members_as_percent_of_their_mean_size": 1.1}, "RPBE against HSE06": {"on_each_member's_sign": {"agree": 2, "disagree": 0}, "on_each_pair's_order": {"agree": 1, "disagree": 0}, "mean_difference": 0.22, "mean_absolute_difference_as_percent_of_the_mean_size": 26.2, "mean_absolute_difference_in_changes_between_members_as_percent_of_their_mean_size": 19.1}}}, {"quantity": "the top's height over the separated reactants, with the site neutral, any molecule in the gas and any carrier at the band edge of amorphous HfO₂, in eV", "methods_and_checks": ["Plane-wave PAW DFT, with waves that fade out about a cutoff of 510 eV and end at 561, the one k-point (¼, ¼, ¼) and 0.01 eV of Gaussian smearing. A learned potential proposed each route, and r²SCAN and HSE06 each relaxed its ends and its elastic band, unless a member's note says otherwise. The other hybrids are single points on HSE06's path, and the other functionals on r²SCAN's. Each member has its own lowest route, so the partner atoms can differ, as well as what the series changes. A route has a start and an end. Each is this route's own local minimum, with the reactants or the products side by side, and their lowest form can lie well under it. A site alone was relaxed once from the clean stack's structure, with no search for lower forms. Against 10 measured activation energies of H₂'s reaction with dangling bonds and of the H's loss, with zero-point terms, HSE06 was 0.35 eV off on average (16% of their size). That missed our marks, but beat predicting no change between like cases. The others' mean misses were: HISS 0.36 eV (17%), r²SCAN 0.39 eV (18%). At the Si and Ge of a channel, its barriers counted from H₂ in the gas were on average 0.33 eV too low (21%), and its energies to free an H atom 0.48 eV too high (18%). Some of the measured barriers count from H₂ dissolved in the oxide, which could move that first error by 0.1 eV (6%) either way. Those are all in Si, SiGe, SiC or SiO₂, and no other material's, passivant's or step's energy was checked."], "members": [{"member": "at a depth of -0.3 Å (O211, which was bonded to two Hf and one Si)", "note": "In HSE06 and r²SCAN the start's H₂ is stretched, so it is bound to the site and not free. In HSE06 and r²SCAN an atom over 5 Å away moves by over 0.4 Å between the ends, so the energies may include a change in the stack itself. In HSE06 the start lies under 0.03 eV below the top, and so is hardly a minimum. In r²SCAN the start reacted as it relaxed, so it was relaxed again with Si146–H226, Hf7–H226 and Hf30–H227 held apart, at about a learned potential's distance. It is no minimum, and energies that count from it depend on that distance. In r²SCAN the program warned that the band's barrier is doubtful. In r²SCAN no point of the path is higher than its start, which stands for the top.", "HSE06": 0.97, "HISS": 0.98, "r²SCAN": 0.86, "r²SCAN+rVV10": 0.76, "RPBE": 1.24}, {"member": "at a depth of 0.6 Å (O79, which was bonded to two Si and one Hf)", "note": "In HSE06 and r²SCAN the step between the relaxed ends differs from its name, as Si134–Si155 also breaks."}]}]}